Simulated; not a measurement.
{"formula": "Rb2N2Te", "space_group": "C2/c", "property": "spin–orbit splittings at the band edges", "method": {"name": "r²SCAN with spin–orbit coupling", "program": "dft", "known_error": "In our tests on 11 semiconductors with no atom heavier than tellurium, r²SCAN's split-off energies were typically 5% under the measured ones (in Carrier and Wei, arXiv:cond-mat/0403409), while its gaps are usually too narrow, and its spin splittings have had only one test against measurement (Sakano et al., arXiv:1205.3005)."}, "notes": ["The bands, and so the gap, were made self-consistent with spin–orbit coupling, with no atom moved.", "The crystal has an inversion, which with time reversal keeps every level twofold, so no band's spins are split.", "Coordinates of k are in the reciprocal axes of the conventional cell.", "The remaining notes are on the crystal's structure and ground state.", "The gap in r²SCAN+rVV10 is typically 20 to 30% too narrow, by our tests.", "With spin–orbit coupling a gap in r²SCAN+rVV10 is usually too narrow, so it needn't be nearer the real one than the gap without."], "structure": {"cell": {"a": 10.422, "b": 6.019, "c": 10.423, "beta": 109.5}, "sites": [["Rb", "8f", 0.1254, 0.2494, 0.1245], ["N", "8f", 0.2313, 0.1753, 0.5188], ["Te", "4e", 0, 0.7496, 0.25]], "relaxed_in": "r²SCAN+rVV10", "starting_structure": "a calculated one from the Alexandria database"}, "values": {"r²SCAN_gap_without_the_coupling_eV": 1.84, "r²SCAN_gap_with_the_coupling_eV": 1.66, "valence_top_at": "zone-boundary point k = (1, 0, 0)", "conduction_bottom_at": "Γ", "valence_spin_splitting_meV": 0, "valence_spin_splitting_coefficient_α_eV_Å": 0, "conduction_spin_splitting_meV": 0, "conduction_spin_splitting_coefficient_α_eV_Å": 0}, "ground_state": {"method": "r²SCAN+rVV10", "program": "dft", "energy_above_hull_meV_per_atom": 0, "magnetic_order": "none"}, "notes_on_the_results": {"notes": ["Without the coupling, neither edge is a threefold level that lies clear of the other bands, so no split-off energy is given."]}, "run_times": {"this_property": ["r²SCAN single point, 2 runs (10 atoms): 12 s (32 k-points) and 17 s (108 k-points) on 4 vCPUs (Intel Xeon).", "r²SCAN single point with band energies (10 atoms, 32 k-points, bands at 80 k-points): 10 s on 16 vCPUs (Intel Xeon).", "r²SCAN single point with band energies (10 atoms, 32 k-points, bands at 33 k-points): 21 s on 4 vCPUs (Intel Xeon).", "r²SCAN+SOC single point with band energies (10 atoms, 32 k-points, with a search for the band edges over many further k-points): 11 s on 16 vCPUs (Intel Xeon).", "Together these used 8.9 vCPU-minutes."]}}